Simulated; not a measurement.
{"formula": "Mg0.633Zn0.367SiAs2", "space_group": "I-42d", "property": "random alloy", "of": {"alloy": "Mg1-xZnxSiAs2", "x": 0.367}, "method": {"name": "r²SCAN on a special quasirandom cell of 120 atoms, at 0 K and without the entropy of mixing; the gap is HSE06's without spin–orbit coupling, self-consistent on one k-point, plus what a dense mesh adds in the end members, and with degenerate band edges averaged", "program": "The DFT code, and icet 4.0 for the arrangement", "known_error": "In our tests on 14 alloys of tetrahedral semiconductors, the gap (with spin–orbit coupling, where that was calculated) was on average 0.2 eV narrower than the measured one (mostly at low temperature); outside the nitrides the bowing was on average 0.1 eV off, and usually too small; and six alloys' interaction parameters lay on average 0.03 eV from those fitted to phase diagrams, usually above."}, "notes": ["A point with no name holds a band edge of an end member, and in the alloy may lie on a valley's slope.", "The gap with spin–orbit coupling is HSE06's, less the 0.05 eV that the coupling takes from the end members' gaps in r²SCAN, in proportion.", "The distances are means over each shared site's 4 nearest atoms.", "The formation energy is relative to hcp Mg, hcp Zn, diamond Si and black As (not its usual form).", "Coordinates of k are in the reciprocal axes of the conventional cell."], "structure": {"cell": {"a": 5.784, "c": 10.854}, "sites": [[{"Mg": 0.633, "Zn": 0.367}, "4a", 0, 0, 0], ["Si", "4b", 0, 0, 0.5], ["As", "8d", 0.2778, 0.25, 0.125]], "relaxed_in": "r²SCAN", "starting_structure": "one between the relaxed MgSiAs2 and ZnSiAs2, both begun in the structure of MgSiAs2, which is a calculated one from the Materials Project"}, "values": {"band_gap_eV": 1.82, "band_gap_with_spin_orbit_eV": 1.77, "gap_type": "direct", "valence_top_at": "Γ", "conduction_bottom_at": "Γ", "gaps_to_the_conduction_edge_at_other_points_eV": {"near k = (0.07, 0, 1)": 2.09}, "bowing_at_this_x_eV": -0.09, "end_members_gaps_in_this_structure_eV": {"MgSiAs2": 1.81, "ZnSiAs2": 1.77}, "mixing_energy_meV_per_atom": 8.8, "interaction_parameter_eV_per_shared_site": 0.152, "formation_energy_eV_per_atom": -0.36, "density_g_per_cm3": 3.98, "volume_Å3_per_atom": 22.69, "volume_above_vegards_law_percent": 0.1, "mean_nearest_neighbour_distances_Å": {"Mg–As": 2.59, "Zn–As": 2.49}}, "ground_state": {"method": "r²SCAN", "program": "dft", "energy_above_hull_meV_per_atom": 9}, "notes_on_the_results": {"notes": ["The structure is the supercell's average, in MgSiAs2's symmetry, and the atoms lie up to 0.13 Å from its sites. A learned potential took the relaxation's first steps, and DFT finished it."]}, "run_times": {"this_property": ["r²SCAN single point, 2 runs (8 atoms): 6 s (200 k-points) and 8 s (75 k-points, spin-polarised) on 4 vCPUs (AMD EPYC 9R45).", "r²SCAN relaxation (8 atoms, 75 k-points, 5 steps): 16 s on 4 vCPUs (Intel Xeon Platinum 8488C).", "r²SCAN single point with band energies, 2 runs (8 atoms, 75 k-points): 8 s (bands at 11 k-points) and 12 s (bands at 38 k-points) on 4 vCPUs (Intel Xeon 6975P-C).", "The learned potential PET-MAD, first guess at the structure, which DFT may not use (8 atoms): 13 s on 4 vCPUs (Intel Xeon).", "r²SCAN single point, 4 runs (8 atoms): from 6 s (245 k-points) to 11 s (120 k-points) on 4 vCPUs (AMD EPYC), summing to 34 s.", "r²SCAN relaxation (8 atoms, 75 k-points, 5 steps): 7 s on 4 vCPUs (AMD EPYC).", "r²SCAN relaxation (120 atoms, 2×2×2 k-mesh, 4 steps): 97 s on 16 vCPUs (AMD EPYC).", "r²SCAN single point with band energies, 4 runs (8 atoms): from 4 s (15 k-points, bands at 4 k-points) to 7 s (75 k-points, bands at 38 k-points) on 4 vCPUs (AMD EPYC), summing to 20 s.", "r²SCAN single point with band energies (120 atoms, 1 k-point, bands at 5 k-points): 50 s on 16 vCPUs (AMD EPYC).", "The learned potential PET-MAD, relaxations of the shaken end members, with the choice of their supercell (120 atoms): 59 s on 4 vCPUs (AMD EPYC).", "HSE06 single point with band energies, 4 runs (8 atoms, bands at 4 k-points): from 11 s (75 k-points) to 28 s (5×5×5 k-mesh) on 16 vCPUs, summing to 76 s.", "icet and the learned potential PET-MAD, search for a special quasirandom structure, and its relaxation to start DFT from (120 atoms): 72 s on 4 vCPUs (AMD EPYC).", "r²SCAN+SOC single point with band energies, 2 runs (8 atoms, 15 k-points, bands at 4 k-points): 11 s each on 4 vCPUs (AMD EPYC).", "HSE06 single point with unfolded bands (120 atoms, 1 k-point, bands at 2 k-points): 58 min on 32 vCPUs (Intel Xeon).", "Together these used 32 vCPU-hours.", "Its runs, timed or not, include those on its pure end members."]}}